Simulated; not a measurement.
{"material": "Ag₃Sb on Si(001)", "family": "metallic compounds on silicon and germanium", "design": {"semiconductor": "Si", "face": "(001)", "contact": "Ag3Sb"}, "name": "Ag₃Sb on Si(001)", "semiconductor": "Si", "semiconductor_face": "(001)", "contact": "Ag3Sb", "contact_structure": "relaxed from COD 1510041", "contact_space_group": "Pmmn", "spin": "none, so any magnetic order is left out", "terminating_element": null, "segregated_element": null, "method": "Periodic cells of alternating semiconductor and contact, each with two interfaces and its own orientation of the contact, which takes the strain. The learned potential PET-MAD chose each cell's endings and arrangement. Our DFT code then relaxed all but the semiconductor's middle in r²SCAN (PAW, 480 eV). A barrier joins r²SCAN's Fermi level to the bulk's HSE06 band edges through the electrostatic potential in that middle, with spin–orbit coupling in the valence edge. It and the interface energy are means of the cell's two interfaces. The interface energy is against the bulk semiconductor and the strained contact, whose strain energy is the learned potential's, at the chemical potentials given, which are in the middle of any range that is left free, and against the pure element for any added atoms. That with no reservoir has each cell at the potentials that favour it least, of those that the two crystals allow. A relaxation has settled once its forces are under 0.12 eV/Å and the next step promises under 0.03 eV, or once they are under 0.35 eV/Å and two steps have gained under 0.03 eV.", "check_against_measurements": {"summary": "This method failed its comparison with measurements on such contacts. Against published barriers of 12 compound contacts on Si and Ge, half of them sputtered nitrides and most with one reading, it was 0.30 eV off (root mean square). The difference between two contacts was 0.36 eV off, which is worse than the 0.26 eV of predicting none, and had the right sign in only 7 of 18 pairs that differ by 0.2 eV or more. Three of the nitrides, including the worst miss, had an amorphous layer at the interface, which the calculation lacks, but it fails without them too. SiGe and interface energies are unchecked. So these values are this method's, and aren't known to be a real contact's.", "properties": {}}, "notes": ["every interface is clean and at 0 K; the search lets the outer 3 to 4 Å of each crystal mix, which for a reactive metal can take up most or all of the contact, as that may be only 11 Å thick", "the search is short and can miss the lowest arrangement, and the barriers have no image lowering or band bending", "the k-mesh is shifted to leave out the zone's centre, so states at a band's very edge aren't sampled; a negative barrier means that the Fermi level lies in the band, and its size is rough", "VASP supplied the band edges' small steps from the k-mesh to the true extrema, and the spin–orbit shift"], "electron_barrier_eV": 0.58, "hole_barrier_eV": 0.54, "hse06_band_gap_eV": 1.12, "interface_energy_J_per_m2": 0.71, "interface_energy_with_no_reservoir_J_per_m2": 0.71, "values_are": "means over the cells", "cells_without_a_result": 0, "barrier_standard_error_eV": 0.07, "barrier_standard_error_is": "from the 0.14 eV by which such a contact's cells usually scatter", "chemical_potentials_against_the_elements_eV": {"Si": 0.0, "Ag": 0.04, "Sb": 0.04}, "cells": [{"contact_face": "(001)", "contact_strains_percent": [3.2, -2.1], "area_angstrom2": 118.4, "formula": "Ag71Sb24Si142", "electron_barrier_eV": 0.44, "hole_barrier_eV": 0.68, "interface_energy_J_per_m2": 0.67, "k_mesh": [4, 2, 1], "largest_force_eV_per_angstrom": 0.062, "relaxation_settled": true, "thickest_mixed_layer_angstrom": 0.0, "contact_atoms": 95, "contact_atoms_over_3.6_angstrom_from_the_semiconductors": 66, "structure_from_the_learned_potential": {"lattice_angstrom": [[-7.693, 0.0, 0.0], [-3.846, -15.386, 0.0], [3.849, 1.892, 40.454]], "species": ["Ag", "Ag", "Ag", "Ag", "Ag", "Ag", "Ag", "Ag", "Ag", "Ag", "Ag", "Ag", "Ag", "Ag", "Ag", "Ag", "Sb", "Sb", "Ag", "Ag", "Ag", "Sb", "Sb", "Si", "Si", "Si", "Si", "Si", "Si", "Si", "Si", "Si", "Si", "Si", "Si", "Si", "Si", "Si", "Si", "Si", "Si", "Si", "Si", "Si", "Si", "Si", "Si", "Si", "Si", "Si", "Si", "Si", "Si", "Si", "Si", "Si", "Si", "Si", "Si", "Si", "Si", "Si", "Si", "Si", "Si", "Si", "Si", "Si", "Si", "Si", "Si", "Si", "Si", "Si", "Si", "Si", "Si", "Si", "Si", "Si", "Si", "Si", "Si", "Si", "Si", "Si", "Si", "Si", "Si", "Si", "Si", "Si", "Si", "Si", "Si", "Si", "Si", "Si", "Si", "Si", "Si", "Si", "Si", "Si", "Si", "Si", "Si", "Si", "Si", "Si", "Si", "Si", "Si", "Si", "Si", "Si", "Si", "Si", "Si", "Si", "Si", "Si", "Si", "Si", "Si", "Si", "Si", "Si", "Si", "Si", "Si", "Si", "Si", "Si", "Si", "Si", "Si", "Si", "Si", "Si", "Si", "Si", "Si", "Si", "Si", "Si", "Si", "Si", "Si", "Si", "Si", "Si", "Si", "Si", "Si", "Si", "Si", "Si", "Si", "Si", "Si", "Si", "Si", "Si", "Si", "Sb", "Sb", "Ag", "Ag", "Sb", "Ag", "Sb", "Ag", "Ag", "Ag", "Ag", "Ag", "Ag", "Ag", "Ag", "Ag", "Ag", "Ag", "Ag", "Ag", "Ag", "Ag", "Ag", "Ag", "Sb", "Sb", "Sb", "Sb", "Ag", "Ag", "Ag", "Ag", "Ag", "Ag", "Ag", "Ag", "Sb", "Sb", "Sb", "Sb", "Ag", "Ag", "Ag", "Ag", "Ag", "Ag", "Ag", "Ag", "Ag", "Ag", "Ag", "Ag", "Ag", "Ag", "Ag", "Ag", "Sb", "Sb", "Sb", "Sb", "Ag", "Ag", "Ag", "Ag", "Ag", "Ag", "Ag", "Ag", "Sb", "Sb", "Sb", "Sb"], "cartesian_positions_angstrom": [[-6.167, -14.301, -15.993], [-1.924, -4.868, -15.959], [-9.088, -10.601, -15.856], [-7.182, -2.895, -15.823], [-4.798, -0.999, -15.778], [-4.349, -6.773, -15.773], [-3.769, -12.5, -15.765], [-6.629, -8.636, -15.678], [-5.755, -4.858, -14.063], [-2.965, -8.647, -14.039], [-5.302, -10.641, -14.033], [-9.885, -14.358, -14.032], [-7.509, -12.514, -14.0], [-8.068, -6.859, -13.922], [-3.558, -2.931, -13.903], [-0.404, -1.07, -13.781], [-3.32, -0.091, -13.551], [-8.406, -3.939, -13.469], [-3.08, -5.68, -13.366], [-4.894, -13.743, -13.316], [-7.924, -9.673, -13.265], [-10.362, -11.495, -13.294], [-4.464, -7.721, -11.79], [-7.152, -7.658, -11.664], [-4.547, -3.806, -11.637], [-6.924, -11.553, -11.598], [-10.9, -15.371, -11.592], [-4.502, -11.575, -11.355], [-6.958, -3.86, -11.338], [-8.465, -15.331, -11.348], [-7.53, -9.598, -10.299], [-3.949, -5.652, -10.237], [-7.701, -13.397, -10.242], [-7.581, -1.878, -10.22], [-4.0, -1.933, -10.232], [-7.552, -5.816, -10.201], [-3.856, -13.527, -10.199], [-3.915, -9.668, -10.132], [-1.943, -1.929, -9.001], [-1.912, -5.756, -8.996], [-9.544, -9.602, -8.982], [-9.612, -13.338, -8.845], [-5.792, -13.573, -8.85], [-5.772, -9.615, -8.729], [-5.747, -5.784, -8.721], [-5.783, -1.9, -8.713], [-1.921, -3.843, -7.579], [-1.911, -7.674, -7.583], [-1.941, -0.08, -7.496], [-9.61, -11.455, -7.486], [-5.775, -11.61, -7.484], [-9.608, -15.302, -7.469], [-5.778, -3.839, -7.403], [-5.752, -7.701, -7.391], [-3.846, -0.002, -6.115], [-7.692, -11.539, -6.12], [-7.719, -7.688, -6.125], [-0.008, 0.001, -6.131], [-3.847, -11.533, -6.128], [-3.796, -7.697, -6.122], [-3.815, -3.846, -6.129], [-7.729, -3.848, -6.123], [-7.693, -13.462, -4.76], [-7.693, -9.616, -4.76], [-7.693, -5.77, -4.76], [-3.846, -13.462, -4.76], [-3.846, -9.616, -4.76], [-3.846, -5.77, -4.76], [-3.846, -1.923, -4.76], [-7.693, -1.923, -4.76], [-1.923, -1.923, -3.4], [-5.77, -13.462, -3.4], [-5.77, -9.616, -3.4], [-5.77, -1.923, -3.4], [-9.616, -13.462, -3.4], [-9.616, -9.616, -3.4], [-1.923, -5.77, -3.4], [-5.77, -5.77, -3.4], [-1.923, 0.0, -2.04], [-5.77, -11.539, -2.04], [-5.77, -7.693, -2.04], [-5.77, 0.0, -2.04], [-9.616, -11.539, -2.04], [-9.616, -7.693, -2.04], [-1.923, -3.846, -2.04], [-5.77, -3.846, -2.04], [-7.693, -3.846, -0.68], [0.0, 0.0, -0.68], [-3.846, -11.539, -0.68], [-3.846, -3.846, -0.68], [-3.846, 0.0, -0.68], [-7.693, -11.539, -0.68], [-7.693, -7.693, -0.68], [-3.846, -7.693, -0.68], [-7.693, -1.923, 0.68], [-3.846, -13.462, 0.68], [-3.846, -9.616, 0.68], [-3.846, -1.923, 0.68], [-7.693, -13.462, 0.68], [-7.693, -9.616, 0.68], [-7.693, -5.77, 0.68], [-3.846, -5.77, 0.68], [-5.77, -5.77, 2.04], [-5.77, -1.923, 2.04], [-9.616, -13.462, 2.04], [-1.923, -5.77, 2.04], [-1.923, -1.923, 2.04], [-5.77, -13.462, 2.04], [-5.77, -9.616, 2.04], [-9.616, -9.616, 2.04], [-5.77, -3.846, 3.4], [-5.77, 0.0, 3.4], [-9.616, -11.539, 3.4], [-1.923, -3.846, 3.4], [-1.923, 0.0, 3.4], [-5.77, -11.539, 3.4], [-5.77, -7.693, 3.4], [-9.616, -7.693, 3.4], [-3.846, -7.693, 4.76], [-3.846, -3.846, 4.76], [-3.846, 0.0, 4.76], [-7.693, -7.693, 4.76], [-7.693, -3.846, 4.76], [0.0, 0.0, 4.76], [-3.846, -11.539, 4.76], [-7.693, -11.539, 4.76], [-3.801, -5.776, 6.123], [-3.82, -1.926, 6.127], [-7.698, -13.464, 6.111], [-7.721, -5.766, 6.128], [-7.733, -1.928, 6.121], [-3.857, -13.461, 6.126], [-3.849, -9.61, 6.126], [-7.695, -9.618, 6.122], [-5.756, -5.787, 7.395], [-5.783, -1.928, 7.401], [-9.613, -13.384, 7.466], [-5.775, -9.692, 7.484], [-5.793, -13.544, 7.484], [-9.616, -9.536, 7.488], [-1.926, -1.943, 7.572], [-1.916, -5.764, 7.584], [-9.638, -15.372, 8.704], [-5.776, -7.702, 8.736], [-5.752, -3.87, 8.726], [-5.792, -11.659, 8.846], [-9.62, -11.424, 8.844], [-1.952, -0.018, 8.965], [-9.55, -7.689, 8.989], [-1.922, -3.85, 9.002], [-3.92, -7.761, 10.141], [-3.992, -0.035, 10.199], [-3.863, -11.615, 10.202], [-11.453, -15.343, 10.19], [-7.702, -11.479, 10.229], [-7.562, -3.918, 10.204], [-3.958, -3.752, 10.246], [-7.537, -7.694, 10.306], [-8.472, -13.436, 11.288], [-6.976, -1.931, 11.295], [-4.513, -9.67, 11.358], [-10.911, -13.484, 11.603], [-6.938, -9.651, 11.609], [-4.56, -1.879, 11.63], [-7.16, -5.756, 11.671], [-4.473, -5.819, 11.799], [-2.708, -9.599, 13.318], [-7.935, -7.775, 13.282], [-4.944, -11.783, 13.295], [-0.672, -2.111, 13.479], [-3.075, -3.87, 13.41], [-7.303, -13.482, 13.573], [-9.778, -15.379, 13.434], [-3.373, -1.065, 13.902], [-4.691, -14.556, 13.922], [-8.037, -4.985, 13.95], [-7.554, -10.583, 14.019], [-10.045, -12.494, 14.156], [-2.984, -6.776, 14.077], [-5.322, -8.721, 14.087], [-5.685, -2.939, 14.17], [-6.65, -6.753, 15.735], [-3.805, -10.594, 15.813], [-4.367, -4.9, 15.826], [-7.204, -0.982, 15.869], [-8.608, -14.475, 15.919], [-9.11, -8.7, 15.883], [-6.16, -12.433, 16.02], [-1.943, -2.958, 15.993], [-1.658, -5.817, 16.541], [-4.526, -1.964, 16.708], [-3.59, -13.518, 16.709], [-6.484, -9.598, 16.71], [-4.088, -7.726, 16.65], [-6.958, -3.941, 16.611], [-2.131, -0.041, 16.676], [-8.861, -11.544, 16.709], [-7.928, -7.687, 18.534], [-3.113, -3.912, 18.57], [-5.979, -0.047, 18.565], [-5.004, -11.545, 18.592], [-2.655, -9.638, 18.545], [-5.521, -5.807, 18.543], [-0.674, -1.978, 18.556], [-7.422, -13.499, 18.581], [-5.287, -8.658, 19.421], [-8.159, -4.844, 19.388], [-3.313, -0.997, 19.42], [-10.075, -12.542, 19.409], [-2.87, -6.753, 19.371], [-5.737, -2.931, 19.398], [-4.779, -14.467, 19.425], [-7.68, -10.598, 19.402], [-3.841, -10.598, 21.101], [-6.723, -6.764, 21.121], [-1.894, -2.937, 21.11], [-8.617, -14.47, 21.117], [-9.128, -8.652, 21.067], [-4.311, -4.851, 21.109], [-7.175, -1.009, 21.109], [-6.231, -12.544, 21.128], [-1.671, -5.805, 21.959], [-4.524, -1.985, 21.94], [-3.565, -13.504, 21.937], [-6.496, -9.646, 21.958], [-4.075, -7.69, 21.952], [-6.956, -3.921, 21.927], [-2.125, -0.037, 21.979], [-8.847, -11.534, 21.912], [-7.921, -7.723, 23.861], [-3.095, -3.942, 23.896], [-5.98, -0.037, 23.86], [-5.006, -11.57, 23.798], [-2.605, -9.574, 23.779], [-5.494, -5.831, 23.94], [-0.672, -1.975, 23.833], [-7.428, -13.534, 23.864]]}, "structure_relaxed_in_r2scan": {"lattice_angstrom": [[-7.693, 0.0, 0.0], [-3.846, -15.386, 0.0], [3.865, 1.885, 40.518]], "species": ["Ag", "Ag", "Ag", "Ag", "Ag", "Ag", "Ag", "Ag", "Ag", "Ag", "Ag", "Ag", "Ag", "Ag", "Ag", "Ag", "Sb", "Sb", "Ag", "Ag", "Ag", "Sb", "Sb", "Si", "Si", "Si", "Si", "Si", "Si", "Si", "Si", "Si", "Si", "Si", "Si", "Si", "Si", "Si", "Si", "Si", "Si", "Si", "Si", "Si", "Si", "Si", "Si", "Si", "Si", "Si", "Si", "Si", "Si", "Si", "Si", "Si", "Si", "Si", "Si", "Si", "Si", "Si", "Si", "Si", "Si", "Si", "Si", "Si", "Si", "Si", "Si", "Si", "Si", "Si", "Si", "Si", "Si", "Si", "Si", "Si", "Si", "Si", "Si", "Si", "Si", "Si", "Si", "Si", "Si", "Si", "Si", "Si", "Si", "Si", "Si", "Si", "Si", "Si", "Si", "Si", "Si", "Si", "Si", "Si", "Si", "Si", "Si", "Si", "Si", "Si", "Si", "Si", "Si", "Si", "Si", "Si", "Si", "Si", "Si", "Si", "Si", "Si", "Si", "Si", "Si", "Si", "Si", "Si", "Si", "Si", "Si", "Si", "Si", "Si", "Si", "Si", "Si", "Si", "Si", "Si", "Si", "Si", "Si", "Si", "Si", "Si", "Si", "Si", "Si", "Si", "Si", "Si", "Si", "Si", "Si", "Si", "Si", "Si", "Si", "Si", "Si", "Si", "Si", "Si", "Si", "Sb", "Sb", "Ag", "Ag", "Sb", "Ag", "Sb", "Ag", "Ag", "Ag", "Ag", "Ag", "Ag", "Ag", "Ag", "Ag", "Ag", "Ag", "Ag", "Ag", "Ag", "Ag", "Ag", "Ag", "Sb", "Sb", "Sb", "Sb", "Ag", "Ag", "Ag", "Ag", "Ag", "Ag", "Ag", "Ag", "Sb", "Sb", "Sb", "Sb", "Ag", "Ag", "Ag", "Ag", "Ag", "Ag", "Ag", "Ag", "Ag", "Ag", "Ag", "Ag", "Ag", "Ag", "Ag", "Ag", "Sb", "Sb", "Sb", "Sb", "Ag", "Ag", "Ag", "Ag", "Ag", "Ag", "Ag", "Ag", "Sb", "Sb", "Sb", "Sb"], "cartesian_positions_angstrom": [[-6.154, -14.251, -15.965], [-1.951, -4.869, -15.935], [-9.116, -10.577, -15.826], [-7.176, -2.885, -15.816], [-4.869, -1.017, -15.765], [-4.367, -6.781, -15.755], [-3.777, -12.498, -15.795], [-6.624, -8.605, -15.665], [-5.748, -4.876, -14.136], [-2.989, -8.665, -14.046], [-5.275, -10.593, -14.139], [-9.902, -14.326, -14.072], [-7.49, -12.469, -13.985], [-8.062, -6.852, -13.921], [-3.57, -2.962, -13.91], [-0.384, -1.033, -13.796], [-3.38, -0.088, -13.582], [-8.381, -3.907, -13.476], [-3.05, -5.691, -13.358], [-4.919, -13.742, -13.322], [-7.934, -9.663, -13.262], [-10.407, -11.517, -13.277], [-4.451, -7.733, -11.774], [-7.153, -7.647, -11.664], [-4.57, -3.802, -11.633], [-6.896, -11.571, -11.591], [-10.877, -15.391, -11.596], [-4.491, -11.591, -11.311], [-6.971, -3.851, -11.308], [-8.453, -15.347, -11.322], [-7.534, -9.608, -10.314], [-3.953, -5.648, -10.24], [-7.687, -13.404, -10.23], [-7.582, -1.87, -10.2], [-3.992, -1.95, -10.216], [-7.564, -5.817, -10.191], [-3.841, -13.559, -10.189], [-3.909, -9.67, -10.107], [-1.941, -1.93, -8.986], [-1.92, -5.762, -8.987], [-9.533, -9.61, -8.97], [-9.603, -13.345, -8.842], [-5.783, -13.574, -8.844], [-5.783, -9.615, -8.734], [-5.749, -5.791, -8.724], [-5.779, -1.908, -8.711], [-1.919, -3.846, -7.582], [-1.911, -7.68, -7.587], [-1.939, -0.079, -7.493], [-9.609, -11.463, -7.482], [-5.772, -11.607, -7.492], [-9.602, -15.311, -7.476], [-5.777, -3.846, -7.404], [-5.755, -7.703, -7.392], [-3.845, -0.001, -6.113], [-7.688, -11.542, -6.12], [-7.722, -7.687, -6.125], [-0.003, 0.001, -6.132], [-3.848, -11.532, -6.126], [-3.795, -7.7, -6.123], [-3.811, -3.848, -6.131], [-7.731, -3.849, -6.122], [-7.693, -13.462, -4.76], [-7.693, -9.616, -4.76], [-7.693, -5.77, -4.76], [-3.846, -13.462, -4.76], [-3.846, -9.616, -4.76], [-3.846, -5.77, -4.76], [-3.846, -1.923, -4.76], [-7.693, -1.923, -4.76], [-1.923, -1.923, -3.4], [-5.77, -13.462, -3.4], [-5.77, -9.616, -3.4], [-5.77, -1.923, -3.4], [-9.616, -13.462, -3.4], [-9.616, -9.616, -3.4], [-1.923, -5.77, -3.4], [-5.77, -5.77, -3.4], [-1.923, 0.0, -2.04], [-5.77, -11.539, -2.04], [-5.77, -7.693, -2.04], [-5.77, 0.0, -2.04], [-9.616, -11.539, -2.04], [-9.616, -7.693, -2.04], [-1.923, -3.846, -2.04], [-5.77, -3.846, -2.04], [-7.693, -3.846, -0.68], [0.0, 0.0, -0.68], [-3.846, -11.539, -0.68], [-3.846, -3.846, -0.68], [-3.846, 0.0, -0.68], [-7.693, -11.539, -0.68], [-7.693, -7.693, -0.68], [-3.846, -7.693, -0.68], [-7.693, -1.923, 0.68], [-3.846, -13.462, 0.68], [-3.846, -9.616, 0.68], [-3.846, -1.923, 0.68], [-7.693, -13.462, 0.68], [-7.693, -9.616, 0.68], [-7.693, -5.77, 0.68], [-3.846, -5.77, 0.68], [-5.77, -5.77, 2.04], [-5.77, -1.923, 2.04], [-9.616, -13.462, 2.04], [-1.923, -5.77, 2.04], [-1.923, -1.923, 2.04], [-5.77, -13.462, 2.04], [-5.77, -9.616, 2.04], [-9.616, -9.616, 2.04], [-5.77, -3.846, 3.4], [-5.77, 0.0, 3.4], [-9.616, -11.539, 3.4], [-1.923, -3.846, 3.4], [-1.923, 0.0, 3.4], [-5.77, -11.539, 3.4], [-5.77, -7.693, 3.4], [-9.616, -7.693, 3.4], [-3.846, -7.693, 4.76], [-3.846, -3.846, 4.76], [-3.846, 0.0, 4.76], [-7.693, -7.693, 4.76], [-7.693, -3.846, 4.76], [0.0, 0.0, 4.76], [-3.846, -11.539, 4.76], [-7.693, -11.539, 4.76], [-3.798, -5.779, 6.123], [-3.816, -1.926, 6.128], [-7.696, -13.463, 6.107], [-7.724, -5.764, 6.128], [-7.733, -1.929, 6.117], [-3.852, -13.461, 6.126], [-3.848, -9.608, 6.124], [-7.689, -9.62, 6.12], [-5.756, -5.789, 7.396], [-5.783, -1.93, 7.4], [-9.607, -13.388, 7.469], [-5.77, -9.686, 7.488], [-5.789, -13.542, 7.478], [-9.612, -9.54, 7.48], [-1.922, -1.937, 7.571], [-1.916, -5.764, 7.586], [-9.636, -15.373, 8.698], [-5.787, -7.702, 8.739], [-5.75, -3.873, 8.724], [-5.777, -11.657, 8.832], [-9.607, -11.426, 8.835], [-1.946, -0.013, 8.955], [-9.537, -7.693, 8.972], [-1.928, -3.845, 8.984], [-3.911, -7.755, 10.109], [-3.989, -0.039, 10.181], [-3.843, -11.634, 10.186], [-11.448, -15.331, 10.18], [-7.682, -11.467, 10.205], [-7.572, -3.922, 10.179], [-3.958, -3.745, 10.247], [-7.538, -7.695, 10.319], [-8.445, -13.429, 11.255], [-6.991, -1.933, 11.263], [-4.494, -9.678, 11.314], [-10.874, -13.483, 11.598], [-6.9, -9.662, 11.602], [-4.581, -1.868, 11.618], [-7.156, -5.738, 11.668], [-4.456, -5.828, 11.781], [-2.74, -9.628, 13.297], [-7.934, -7.755, 13.28], [-4.964, -11.781, 13.313], [-0.646, -2.074, 13.48], [-3.044, -3.892, 13.436], [-7.328, -13.49, 13.574], [-9.791, -15.4, 13.47], [-3.37, -1.081, 13.872], [-4.703, -14.542, 13.935], [-8.012, -4.967, 13.945], [-7.54, -10.548, 13.999], [-10.061, -12.504, 14.162], [-3.004, -6.803, 14.071], [-5.297, -8.687, 14.176], [-5.676, -2.935, 14.237], [-6.64, -6.732, 15.717], [-3.808, -10.594, 15.824], [-4.39, -4.916, 15.794], [-7.196, -0.985, 15.893], [-8.635, -14.457, 15.93], [-9.119, -8.68, 15.846], [-6.154, -12.396, 15.994], [-1.956, -2.965, 15.975], [-1.671, -5.813, 16.476], [-4.485, -1.917, 16.726], [-3.614, -13.507, 16.71], [-6.556, -9.608, 16.726], [-4.095, -7.693, 16.675], [-6.961, -3.964, 16.625], [-2.147, -0.043, 16.628], [-8.862, -11.535, 16.689], [-7.93, -7.664, 18.51], [-3.112, -3.93, 18.538], [-5.959, -0.05, 18.614], [-5.034, -11.55, 18.618], [-2.733, -9.666, 18.556], [-5.512, -5.796, 18.668], [-0.595, -1.928, 18.553], [-7.45, -13.513, 18.577], [-5.296, -8.657, 19.487], [-8.143, -4.802, 19.395], [-3.284, -1.012, 19.43], [-10.084, -12.547, 19.455], [-2.877, -6.783, 19.397], [-5.725, -2.939, 19.489], [-4.787, -14.465, 19.448], [-7.709, -10.604, 19.403], [-3.866, -10.601, 21.14], [-6.731, -6.789, 21.125], [-1.877, -2.943, 21.073], [-8.614, -14.467, 21.141], [-9.141, -8.654, 21.038], [-4.29, -4.806, 21.139], [-7.142, -1.015, 21.156], [-6.233, -12.542, 21.122], [-1.666, -5.797, 21.856], [-4.448, -1.941, 21.996], [-3.59, -13.516, 21.985], [-6.572, -9.665, 21.978], [-4.084, -7.67, 22.016], [-6.948, -3.94, 22.004], [-2.11, -0.04, 21.99], [-8.879, -11.545, 21.928], [-7.925, -7.693, 23.876], [-3.088, -3.96, 23.937], [-5.992, -0.034, 23.968], [-4.987, -11.569, 23.849], [-2.682, -9.579, 23.809], [-5.497, -5.831, 24.038], [-0.64, -1.949, 23.84], [-7.448, -13.525, 23.872]]}}, {"contact_face": "(110)", "contact_strains_percent": [5.5, 2.4], "area_angstrom2": 88.8, "formula": "Ag50Sb20Si105", "electron_barrier_eV": 0.55, "hole_barrier_eV": 0.57, "interface_energy_J_per_m2": 0.67, "k_mesh": [6, 2, 1], "largest_force_eV_per_angstrom": 0.068, "relaxation_settled": true, "thickest_mixed_layer_angstrom": 0.1, "contact_atoms": 70, "contact_atoms_over_3.6_angstrom_from_the_semiconductors": 53, "structure_from_the_learned_potential": {"lattice_angstrom": [[3.846, 3.846, 0.0], [-11.539, 11.539, 0.0], [-2.99, 4.806, 40.631]], "species": ["Ag", "Ag", "Ag", "Ag", "Ag", "Ag", "Ag", "Ag", "Ag", "Ag", "Ag", "Sb", "Sb", "Sb", "Ag", "Ag", "Sb", "Si", "Si", "Si", "Si", "Si", "Si", "Si", "Si", "Si", "Si", "Si", "Si", "Si", "Si", "Si", "Si", "Si", "Si", "Si", "Si", "Si", "Si", "Si", "Si", "Si", "Si", "Si", "Si", "Si", "Si", "Si", "Si", "Si", "Si", "Si", "Si", "Si", "Si", "Si", "Si", "Si", "Si", "Si", "Si", "Si", "Si", "Si", "Si", "Si", "Si", "Si", "Si", "Si", "Si", "Si", "Si", "Si", "Si", "Si", "Si", "Si", "Si", "Si", "Si", "Si", "Si", "Si", "Si", "Si", "Si", "Si", "Si", "Si", "Si", "Si", "Si", "Si", "Si", "Si", "Si", "Si", "Si", "Si", "Si", "Si", "Si", "Si", "Si", "Si", "Si", "Si", "Si", "Si", "Si", "Si", "Si", "Si", "Si", "Si", "Si", "Si", "Si", "Sb", "Si", "Si", "Si", "Sb", "Ag", "Sb", "Ag", "Sb", "Ag", "Ag", "Ag", "Ag", "Ag", "Ag", "Ag", "Ag", "Ag", "Ag", "Ag", "Sb", "Sb", "Sb", "Sb", "Ag", "Ag", "Ag", "Ag", "Ag", "Ag", "Ag", "Ag", "Ag", "Ag", "Ag", "Ag", "Sb", "Sb", "Sb", "Sb", "Ag", "Ag", "Ag", "Ag", "Ag", "Ag", "Ag", "Ag", "Ag", "Ag", "Ag", "Ag", "Sb", "Sb", "Sb", "Sb"], "cartesian_positions_angstrom": [[-1.688, 8.43, -17.512], [-5.725, 10.586, -17.399], [-7.088, 14.343, -17.108], [-0.044, 4.689, -16.874], [-6.63, 7.553, -16.756], [-0.666, 1.906, -16.399], [-3.255, 6.001, -16.398], [-8.181, 11.824, -15.94], [-3.995, 8.904, -15.928], [2.05, 3.117, -15.533], [-8.835, 8.87, -15.433], [-5.499, 5.705, -14.582], [-6.244, 9.719, -14.525], [-1.49, 5.594, -14.42], [1.28, 5.521, -14.378], [-7.089, 13.89, -14.214], [-9.606, 12.245, -13.135], [-5.78, 11.845, -13.06], [1.905, 3.441, -12.963], [-1.918, 3.552, -12.929], [-5.776, 7.696, -12.952], [-1.832, 7.626, -12.883], [-3.886, 11.548, -11.648], [-0.015, 3.753, -11.582], [-3.829, 7.71, -11.619], [-7.605, 11.644, -11.575], [3.751, 3.855, -11.541], [-3.778, 3.849, -11.528], [-7.693, 9.644, -10.28], [0.011, 5.724, -10.232], [-3.856, 9.638, -10.25], [-3.835, 5.794, -10.212], [-7.639, 13.501, -10.159], [-0.04, 1.907, -10.149], [-5.777, 9.626, -8.884], [-5.776, 5.787, -8.873], [-1.911, 5.769, -8.856], [-9.61, 13.455, -8.84], [-9.565, 9.64, -8.834], [1.89, 5.754, -8.81], [-1.925, 7.703, -7.501], [-5.752, 11.541, -7.499], [-5.774, 7.705, -7.504], [-1.941, 3.852, -7.477], [-9.591, 11.547, -7.465], [1.915, 3.833, -7.464], [-7.686, 7.692, -6.125], [-7.67, 11.543, -6.118], [-3.86, 3.851, -6.12], [-3.848, 7.695, -6.133], [-11.533, 11.537, -6.12], [-0.012, 3.843, -6.117], [-7.693, 9.616, -4.76], [-7.693, 13.462, -4.76], [-3.846, 5.77, -4.76], [-3.846, 9.616, -4.76], [0.0, 1.923, -4.76], [0.0, 5.77, -4.76], [-5.77, 5.77, -3.4], [-5.77, 9.616, -3.4], [-1.923, 1.923, -3.4], [-1.923, 5.77, -3.4], [-9.616, 9.616, -3.4], [-9.616, 13.462, -3.4], [-5.77, 7.693, -2.04], [-5.77, 11.539, -2.04], [-1.923, 3.846, -2.04], [-1.923, 7.693, -2.04], [-9.616, 11.539, -2.04], [1.923, 3.846, -2.04], [-3.846, 3.846, -0.68], [-3.846, 7.693, -0.68], [-11.539, 11.539, -0.68], [0.0, 3.846, -0.68], [-7.693, 7.693, -0.68], [-7.693, 11.539, -0.68], [-3.846, 5.77, 0.68], [-3.846, 9.616, 0.68], [0.0, 1.923, 0.68], [0.0, 5.77, 0.68], [-7.693, 9.616, 0.68], [-7.693, 13.462, 0.68], [-1.923, 1.923, 2.04], [-1.923, 5.77, 2.04], [-9.616, 9.616, 2.04], [-9.616, 13.462, 2.04], [-5.77, 5.77, 2.04], [-5.77, 9.616, 2.04], [-1.923, 3.846, 3.4], [-1.923, 7.693, 3.4], [-9.616, 11.539, 3.4], [1.923, 3.846, 3.4], [-5.77, 7.693, 3.4], [-5.77, 11.539, 3.4], [-11.539, 11.539, 4.76], [0.0, 3.846, 4.76], [-7.693, 7.693, 4.76], [-7.693, 11.539, 4.76], [-3.846, 3.846, 4.76], [-3.846, 7.693, 4.76], [-0.006, 1.932, 6.141], [-0.005, 5.772, 6.146], [-7.741, 9.61, 6.098], [-7.71, 13.448, 6.14], [-3.793, 5.776, 6.105], [-3.837, 9.613, 6.121], [-5.705, 5.785, 7.432], [-5.821, 9.582, 7.418], [1.915, 5.8, 7.516], [-9.628, 13.469, 7.524], [-5.787, 13.404, 7.507], [-1.919, 5.78, 7.544], [-1.79, 7.768, 8.83], [-5.841, 7.69, 8.794], [-9.708, 11.488, 8.836], [1.949, 3.883, 8.887], [-5.709, 11.426, 8.849], [-1.973, 3.859, 8.937], [0.001, 3.837, 10.209], [-3.834, 8.384, 10.32], [-7.693, 15.197, 10.274], [-3.804, 11.066, 10.227], [-3.867, 4.116, 10.36], [-7.748, 11.11, 10.478], [-5.445, 12.756, 11.477], [-0.202, 5.814, 11.834], [-4.45, 6.132, 11.801], [0.546, 1.844, 11.746], [-8.107, 13.471, 12.043], [-2.064, 7.762, 12.777], [-7.114, 7.55, 12.659], [-1.723, 2.037, 13.263], [-2.703, 5.018, 13.694], [-4.574, 8.887, 13.306], [-8.452, 10.87, 13.385], [-5.737, 11.944, 14.197], [0.5, 0.554, 14.322], [-5.367, 6.241, 14.5], [-0.115, 6.394, 14.801], [-6.834, 9.1, 15.028], [-1.001, 3.552, 15.494], [-2.766, 7.583, 15.515], [-8.283, 13.399, 14.974], [-3.914, 4.8, 16.548], [-9.478, 10.415, 16.087], [-4.016, 10.264, 15.997], [1.929, 4.534, 16.047], [-6.736, 11.673, 16.895], [-1.171, 5.9, 17.394], [-5.237, 7.439, 17.207], [0.807, 1.768, 16.922], [-2.466, 8.72, 18.305], [-7.999, 14.415, 17.846], [-7.701, 8.792, 17.816], [-2.182, 3.025, 18.023], [-9.16, 11.59, 18.691], [-3.558, 5.901, 19.195], [-4.988, 10.079, 18.79], [0.825, 4.219, 18.805], [-6.18, 7.202, 20.074], [-0.289, 1.414, 19.648], [-6.164, 12.709, 19.536], [-0.65, 7.053, 19.953], [-9.068, 14.142, 20.557], [-3.442, 8.203, 21.11], [-7.395, 9.827, 20.525], [-1.705, 4.206, 20.648], [-4.727, 10.792, 21.62], [1.202, 5.376, 21.448], [-10.207, 11.196, 21.34], [-4.629, 5.375, 21.884], [0.058, 2.581, 22.397], [-5.858, 8.16, 22.844], [-7.345, 12.384, 22.154], [-1.307, 6.451, 22.743]]}, "structure_relaxed_in_r2scan": {"lattice_angstrom": [[3.846, 3.846, 0.0], [-11.539, 11.539, 0.0], [-2.989, 4.796, 40.628]], "species": ["Ag", "Ag", "Ag", "Ag", "Ag", "Ag", "Ag", "Ag", "Ag", "Ag", "Ag", "Sb", "Sb", "Sb", "Ag", "Ag", "Sb", "Si", "Si", "Si", "Si", "Si", "Si", "Si", "Si", "Si", "Si", "Si", "Si", "Si", "Si", "Si", "Si", "Si", "Si", "Si", "Si", "Si", "Si", "Si", "Si", "Si", "Si", "Si", "Si", "Si", "Si", "Si", "Si", "Si", "Si", "Si", "Si", "Si", "Si", "Si", "Si", "Si", "Si", "Si", "Si", "Si", "Si", "Si", "Si", "Si", "Si", "Si", "Si", "Si", "Si", "Si", "Si", "Si", "Si", "Si", "Si", "Si", "Si", "Si", "Si", "Si", "Si", "Si", "Si", "Si", "Si", "Si", "Si", "Si", "Si", "Si", "Si", "Si", "Si", "Si", "Si", "Si", "Si", "Si", "Si", "Si", "Si", "Si", "Si", "Si", "Si", "Si", "Si", "Si", "Si", "Si", "Si", "Si", "Si", "Si", "Si", "Si", "Si", "Sb", "Si", "Si", "Si", "Sb", "Ag", "Sb", "Ag", "Sb", "Ag", "Ag", "Ag", "Ag", "Ag", "Ag", "Ag", "Ag", "Ag", "Ag", "Ag", "Sb", "Sb", "Sb", "Sb", "Ag", "Ag", "Ag", "Ag", "Ag", "Ag", "Ag", "Ag", "Ag", "Ag", "Ag", "Ag", "Sb", "Sb", "Sb", "Sb", "Ag", "Ag", "Ag", "Ag", "Ag", "Ag", "Ag", "Ag", "Ag", "Ag", "Ag", "Ag", "Sb", "Sb", "Sb", "Sb"], "cartesian_positions_angstrom": [[-1.701, 8.42, -17.49], [-5.687, 10.594, -17.348], [-7.154, 14.33, -17.118], [-0.07, 4.748, -16.855], [-6.641, 7.531, -16.745], [-0.666, 1.946, -16.39], [-3.235, 6.022, -16.412], [-8.251, 11.811, -15.97], [-3.972, 8.883, -15.911], [1.965, 3.114, -15.546], [-8.804, 8.92, -15.326], [-5.474, 5.723, -14.576], [-6.205, 9.69, -14.494], [-1.481, 5.615, -14.416], [1.309, 5.505, -14.361], [-7.153, 13.862, -14.259], [-9.614, 12.201, -13.103], [-5.779, 11.814, -13.045], [1.899, 3.398, -12.956], [-1.934, 3.564, -12.958], [-5.764, 7.681, -12.916], [-1.841, 7.643, -12.877], [-3.883, 11.541, -11.628], [-0.03, 3.749, -11.601], [-3.82, 7.7, -11.595], [-7.605, 11.629, -11.564], [3.74, 3.849, -11.534], [-3.779, 3.852, -11.536], [-7.686, 9.638, -10.269], [0.007, 5.72, -10.246], [-3.851, 9.632, -10.235], [-3.834, 5.782, -10.204], [-7.642, 13.493, -10.16], [-0.043, 1.909, -10.156], [-5.774, 9.622, -8.874], [-5.771, 5.784, -8.866], [-1.906, 5.765, -8.857], [-9.613, 13.453, -8.846], [-9.568, 9.637, -8.832], [1.885, 5.758, -8.817], [-1.918, 7.699, -7.501], [-5.753, 11.54, -7.496], [-5.772, 7.7, -7.498], [-1.939, 3.85, -7.479], [-9.594, 11.548, -7.468], [1.914, 3.832, -7.474], [-7.686, 7.692, -6.123], [-7.673, 11.543, -6.119], [-3.856, 3.851, -6.118], [-3.844, 7.694, -6.133], [-11.536, 11.537, -6.124], [-0.01, 3.843, -6.119], [-7.693, 9.616, -4.76], [-7.693, 13.462, -4.76], [-3.846, 5.77, -4.76], [-3.846, 9.616, -4.76], [0.0, 1.923, -4.76], [0.0, 5.77, -4.76], [-5.77, 5.77, -3.4], [-5.77, 9.616, -3.4], [-1.923, 1.923, -3.4], [-1.923, 5.77, -3.4], [-9.616, 9.616, -3.4], [-9.616, 13.462, -3.4], [-5.77, 7.693, -2.04], [-5.77, 11.539, -2.04], [-1.923, 3.846, -2.04], [-1.923, 7.693, -2.04], [-9.616, 11.539, -2.04], [1.923, 3.846, -2.04], [-3.846, 3.846, -0.68], [-3.846, 7.693, -0.68], [-11.539, 11.539, -0.68], [0.0, 3.846, -0.68], [-7.693, 7.693, -0.68], [-7.693, 11.539, -0.68], [-3.846, 5.77, 0.68], [-3.846, 9.616, 0.68], [0.0, 1.923, 0.68], [0.0, 5.77, 0.68], [-7.693, 9.616, 0.68], [-7.693, 13.462, 0.68], [-1.923, 1.923, 2.04], [-1.923, 5.77, 2.04], [-9.616, 9.616, 2.04], [-9.616, 13.462, 2.04], [-5.77, 5.77, 2.04], [-5.77, 9.616, 2.04], [-1.923, 3.846, 3.4], [-1.923, 7.693, 3.4], [-9.616, 11.539, 3.4], [1.923, 3.846, 3.4], [-5.77, 7.693, 3.4], [-5.77, 11.539, 3.4], [-11.539, 11.539, 4.76], [0.0, 3.846, 4.76], [-7.693, 7.693, 4.76], [-7.693, 11.539, 4.76], [-3.846, 3.846, 4.76], [-3.846, 7.693, 4.76], [-0.002, 1.934, 6.142], [0.002, 5.773, 6.139], [-7.742, 9.609, 6.098], [-7.711, 13.45, 6.138], [-3.794, 5.778, 6.102], [-3.838, 9.611, 6.12], [-5.708, 5.784, 7.428], [-5.817, 9.584, 7.417], [1.916, 5.8, 7.514], [-9.627, 13.474, 7.529], [-5.788, 13.412, 7.506], [-1.912, 5.772, 7.529], [-1.785, 7.754, 8.805], [-5.851, 7.691, 8.79], [-9.707, 11.496, 8.83], [1.96, 3.892, 8.892], [-5.72, 11.432, 8.843], [-1.965, 3.862, 8.932], [0.005, 3.85, 10.199], [-3.824, 8.373, 10.279], [-7.68, 15.211, 10.285], [-3.819, 11.054, 10.216], [-3.87, 4.114, 10.336], [-7.743, 11.107, 10.452], [-5.428, 12.777, 11.483], [-0.163, 5.832, 11.832], [-4.396, 6.127, 11.785], [0.583, 1.866, 11.74], [-8.097, 13.468, 12.032], [-2.031, 7.761, 12.766], [-7.132, 7.524, 12.656], [-1.684, 2.148, 13.272], [-2.656, 5.029, 13.698], [-4.573, 8.788, 13.288], [-8.45, 10.898, 13.375], [-5.733, 12.012, 14.203], [0.415, 0.442, 14.226], [-5.335, 6.204, 14.454], [-0.114, 6.408, 14.803], [-6.838, 9.114, 15.005], [-1.046, 3.58, 15.578], [-2.775, 7.613, 15.515], [-8.313, 13.338, 15.0], [-3.93, 4.798, 16.571], [-9.528, 10.413, 16.108], [-3.96, 10.289, 15.968], [1.907, 4.533, 16.036], [-6.721, 11.638, 16.9], [-1.228, 5.918, 17.423], [-5.26, 7.436, 17.178], [0.793, 1.718, 16.821], [-2.427, 8.727, 18.32], [-8.007, 14.457, 17.866], [-7.751, 8.793, 17.788], [-2.268, 2.985, 18.031], [-9.162, 11.657, 18.687], [-3.58, 5.937, 19.248], [-5.008, 10.048, 18.745], [0.806, 4.189, 18.834], [-6.181, 7.182, 20.054], [-0.294, 1.425, 19.639], [-6.144, 12.738, 19.546], [-0.596, 7.069, 19.974], [-9.071, 14.169, 20.612], [-3.441, 8.222, 21.127], [-7.383, 9.792, 20.528], [-1.665, 4.2, 20.627], [-4.708, 10.829, 21.577], [1.275, 5.389, 21.449], [-10.215, 11.198, 21.337], [-4.674, 5.386, 21.919], [0.056, 2.624, 22.521], [-5.854, 8.191, 22.822], [-7.346, 12.351, 22.145], [-1.327, 6.43, 22.699]]}}, {"contact_face": "(101)", "contact_strains_percent": [6.6, -3.8], "area_angstrom2": 88.8, "formula": "Ag37Sb16Si114", "electron_barrier_eV": 0.62, "hole_barrier_eV": 0.5, "interface_energy_J_per_m2": 0.73, "k_mesh": [4, 2, 1], "largest_force_eV_per_angstrom": 0.057, "relaxation_settled": true, "thickest_mixed_layer_angstrom": 0.0, "contact_atoms": 53, "contact_atoms_over_3.6_angstrom_from_the_semiconductors": 38, "structure_from_the_learned_potential": {"lattice_angstrom": [[7.693, 0.0, 0.0], [0.0, 11.539, 0.0], [1.869, 1.778, 39.087]], "species": ["Ag", "Ag", "Ag", "Ag", "Ag", "Ag", "Ag", "Ag", "Sb", "Ag", "Ag", "Sb", "Sb", "Sb", "Si", "Si", "Si", "Si", "Si", "Si", "Si", "Si", "Si", "Si", "Si", "Si", "Si", "Si", "Si", "Si", "Si", "Si", "Si", "Si", "Si", "Si", "Si", "Si", "Si", "Si", "Si", "Si", "Si", "Si", "Si", "Si", "Si", "Si", "Si", "Si", "Si", "Si", "Si", "Si", "Si", "Si", "Si", "Si", "Si", "Si", "Si", "Si", "Si", "Si", "Si", "Si", "Si", "Si", "Si", "Si", "Si", "Si", "Si", "Si", "Si", "Si", "Si", "Si", "Si", "Si", "Si", "Si", "Si", "Si", "Si", "Si", "Si", "Si", "Si", "Si", "Si", "Si", "Si", "Si", "Si", "Si", "Si", "Si", "Si", "Si", "Si", "Si", "Si", "Si", "Si", "Si", "Si", "Si", "Si", "Si", "Si", "Si", "Si", "Si", "Si", "Si", "Si", "Si", "Si", "Si", "Si", "Si", "Si", "Si", "Si", "Si", "Si", "Si", "Ag", "Sb", "Sb", "Ag", "Ag", "Sb", "Sb", "Ag", "Ag", "Ag", "Ag", "Ag", "Ag", "Ag", "Ag", "Sb", "Sb", "Ag", "Ag", "Ag", "Ag", "Sb", "Sb", "Ag", "Ag", "Ag", "Ag", "Ag", "Ag", "Ag", "Ag", "Sb", "Sb", "Ag", "Ag", "Ag", "Ag", "Sb", "Sb"], "cartesian_positions_angstrom": [[3.906, 10.418, -16.905], [3.644, 4.654, -16.892], [3.694, 7.511, -16.852], [3.756, 1.804, -16.685], [0.043, 1.734, -16.351], [-0.037, 4.552, -15.927], [-0.01, 10.06, -16.121], [0.706, 7.298, -15.904], [1.997, 0.244, -15.231], [5.2, 5.75, -14.739], [2.566, 9.142, -14.749], [5.638, 2.17, -14.608], [5.517, 9.481, -14.545], [2.227, 5.167, -14.458], [1.962, 7.428, -13.088], [5.744, 0.076, -13.018], [5.743, 7.423, -12.961], [5.736, 4.102, -12.893], [1.962, 0.884, -12.786], [1.955, 3.313, -12.632], [0.036, 7.61, -11.706], [7.692, 0.106, -11.668], [3.822, 7.624, -11.624], [3.869, 0.126, -11.591], [7.65, 3.85, -11.52], [3.897, 3.832, -11.432], [0.038, 9.619, -10.382], [3.818, 9.632, -10.339], [0.012, 5.79, -10.198], [7.625, 1.926, -10.156], [3.834, 5.789, -10.151], [3.926, 1.926, -10.084], [5.781, 9.626, -8.976], [1.918, 9.621, -8.928], [1.914, 1.93, -8.842], [5.781, 5.782, -8.831], [1.913, 5.784, -8.814], [5.794, 1.911, -8.717], [1.918, 11.524, -7.512], [5.778, 7.734, -7.524], [1.919, 7.726, -7.497], [1.92, 3.85, -7.473], [5.781, 11.48, -7.478], [5.778, 3.872, -7.442], [3.841, -0.016, -6.133], [3.843, 3.85, -6.111], [3.854, 7.707, -6.14], [0.01, -0.016, -6.123], [0.009, 3.851, -6.103], [-0.004, 7.707, -6.133], [3.846, 1.923, -4.76], [3.846, 5.77, -4.76], [3.846, 9.616, -4.76], [0.0, 1.923, -4.76], [0.0, 5.77, -4.76], [0.0, 9.616, -4.76], [5.77, 9.616, -3.4], [5.77, 1.923, -3.4], [5.77, 5.77, -3.4], [1.923, 9.616, -3.4], [1.923, 1.923, -3.4], [1.923, 5.77, -3.4], [5.77, 11.539, -2.04], [5.77, 3.846, -2.04], [5.77, 7.693, -2.04], [1.923, 11.539, -2.04], [1.923, 3.846, -2.04], [1.923, 7.693, -2.04], [0.0, 7.693, -0.68], [0.0, 0.0, -0.68], [0.0, 3.846, -0.68], [3.846, 7.693, -0.68], [3.846, 0.0, -0.68], [3.846, 3.846, -0.68], [0.0, 9.616, 0.68], [0.0, 1.923, 0.68], [0.0, 5.77, 0.68], [3.846, 9.616, 0.68], [3.846, 1.923, 0.68], [3.846, 5.77, 0.68], [1.923, 5.77, 2.04], [1.923, 9.616, 2.04], [1.923, 1.923, 2.04], [5.77, 5.77, 2.04], [5.77, 9.616, 2.04], [5.77, 1.923, 2.04], [1.923, 7.693, 3.4], [1.923, 11.539, 3.4], [1.923, 3.846, 3.4], [5.77, 7.693, 3.4], [5.77, 11.539, 3.4], [5.77, 3.846, 3.4], [3.846, 3.846, 4.76], [3.846, 7.693, 4.76], [3.846, 0.0, 4.76], [0.0, 3.846, 4.76], [0.0, 7.693, 4.76], [0.0, 0.0, 4.76], [3.803, 5.778, 6.128], [3.806, 9.609, 6.132], [3.816, 1.918, 6.121], [7.718, 5.782, 6.131], [7.723, 9.604, 6.131], [7.739, 1.922, 6.107], [5.789, 1.912, 7.369], [5.756, 5.804, 7.403], [5.764, 9.581, 7.406], [1.922, 1.915, 7.566], [1.914, 5.781, 7.584], [1.916, 9.595, 7.59], [5.781, 3.851, 8.661], [5.807, 11.519, 8.688], [5.725, 7.694, 8.804], [1.915, 3.844, 8.962], [1.922, 11.528, 8.978], [1.891, 7.686, 9.046], [3.978, 3.831, 10.136], [3.992, 0.016, 10.147], [7.564, 3.862, 10.175], [7.586, 11.494, 10.235], [7.538, 7.666, 10.3], [3.91, 7.697, 10.349], [4.517, 1.929, 11.405], [6.937, 1.924, 11.355], [4.562, 5.694, 11.462], [4.556, 9.697, 11.486], [6.995, 5.712, 11.548], [6.987, 9.596, 11.591], [3.38, 2.002, 13.624], [3.521, 10.619, 13.728], [3.477, 4.912, 13.716], [0.454, 10.641, 13.653], [0.444, 5.063, 13.698], [0.122, 2.04, 13.799], [7.496, 7.874, 14.094], [5.675, 0.534, 14.884], [5.664, 3.526, 14.861], [5.191, 6.359, 15.367], [5.283, 9.223, 15.384], [1.982, 9.217, 15.704], [2.04, 6.363, 15.785], [1.804, 3.476, 15.842], [1.792, 0.62, 15.787], [7.255, 10.727, 17.165], [7.26, 5.026, 17.065], [7.09, 2.119, 17.138], [7.378, 7.874, 17.045], [3.854, 10.76, 17.472], [3.874, 4.899, 17.669], [4.001, 2.056, 17.149], [3.896, 7.833, 17.637], [1.59, 9.323, 18.755], [1.519, 3.553, 18.728], [1.602, 0.703, 18.67], [1.502, 6.434, 18.837], [5.892, 9.306, 19.315], [5.867, 3.595, 19.432], [5.784, 0.637, 19.287], [6.03, 6.469, 19.326], [3.457, 10.738, 20.802], [3.474, 4.972, 20.735], [3.547, 2.1, 20.374], [3.475, 7.856, 20.594], [0.205, 10.712, 20.872], [0.144, 5.031, 21.066], [0.213, 2.065, 20.852], [0.233, 7.904, 21.407]]}, "structure_relaxed_in_r2scan": {"lattice_angstrom": [[7.693, 0.0, 0.0], [0.0, 11.539, 0.0], [1.874, 1.75, 39.088]], "species": ["Ag", "Ag", "Ag", "Ag", "Ag", "Ag", "Ag", "Ag", "Sb", "Ag", "Ag", "Sb", "Sb", "Sb", "Si", "Si", "Si", "Si", "Si", "Si", "Si", "Si", "Si", "Si", "Si", "Si", "Si", "Si", "Si", "Si", "Si", "Si", "Si", "Si", "Si", "Si", "Si", "Si", "Si", "Si", "Si", "Si", "Si", "Si", "Si", "Si", "Si", "Si", "Si", "Si", "Si", "Si", "Si", "Si", "Si", "Si", "Si", "Si", "Si", "Si", "Si", "Si", "Si", "Si", "Si", "Si", "Si", "Si", "Si", "Si", "Si", "Si", "Si", "Si", "Si", "Si", "Si", "Si", "Si", "Si", "Si", "Si", "Si", "Si", "Si", "Si", "Si", "Si", "Si", "Si", "Si", "Si", "Si", "Si", "Si", "Si", "Si", "Si", "Si", "Si", "Si", "Si", "Si", "Si", "Si", "Si", "Si", "Si", "Si", "Si", "Si", "Si", "Si", "Si", "Si", "Si", "Si", "Si", "Si", "Si", "Si", "Si", "Si", "Si", "Si", "Si", "Si", "Si", "Ag", "Sb", "Sb", "Ag", "Ag", "Sb", "Sb", "Ag", "Ag", "Ag", "Ag", "Ag", "Ag", "Ag", "Ag", "Sb", "Sb", "Ag", "Ag", "Ag", "Ag", "Sb", "Sb", "Ag", "Ag", "Ag", "Ag", "Ag", "Ag", "Ag", "Ag", "Sb", "Sb", "Ag", "Ag", "Ag", "Ag", "Sb", "Sb"], "cartesian_positions_angstrom": [[3.925, 10.459, -16.909], [3.626, 4.682, -16.885], [3.694, 7.548, -16.876], [3.717, 1.833, -16.702], [0.092, 1.786, -16.373], [-0.096, 4.568, -15.872], [0.015, 10.025, -16.087], [0.747, 7.289, -15.903], [1.988, 0.221, -15.262], [5.155, 5.762, -14.694], [2.609, 9.118, -14.731], [5.654, 2.222, -14.663], [5.527, 9.458, -14.574], [2.182, 5.11, -14.45], [1.965, 7.407, -13.114], [5.729, 0.097, -13.037], [5.753, 7.427, -12.921], [5.725, 4.096, -12.857], [1.95, 0.865, -12.801], [1.954, 3.282, -12.631], [0.062, 7.593, -11.7], [7.682, 0.094, -11.684], [3.809, 7.606, -11.622], [3.86, 0.112, -11.607], [7.659, 3.855, -11.517], [3.877, 3.833, -11.421], [0.033, 9.613, -10.387], [3.823, 9.622, -10.341], [0.023, 5.785, -10.186], [7.605, 1.916, -10.172], [3.83, 5.786, -10.139], [3.927, 1.91, -10.092], [5.783, 9.614, -8.981], [1.918, 9.619, -8.933], [1.904, 1.929, -8.862], [5.783, 5.773, -8.831], [1.915, 5.779, -8.799], [5.789, 1.906, -8.717], [1.916, 11.526, -7.523], [5.778, 7.725, -7.525], [1.919, 7.726, -7.498], [1.915, 3.84, -7.474], [5.783, 11.472, -7.484], [5.778, 3.869, -7.441], [3.841, -0.015, -6.138], [3.84, 3.847, -6.112], [3.854, 7.708, -6.141], [0.011, -0.016, -6.126], [0.007, 3.848, -6.101], [-0.004, 7.708, -6.133], [3.846, 1.923, -4.76], [3.846, 5.77, -4.76], [3.846, 9.616, -4.76], [0.0, 1.923, -4.76], [0.0, 5.77, -4.76], [0.0, 9.616, -4.76], [5.77, 9.616, -3.4], [5.77, 1.923, -3.4], [5.77, 5.77, -3.4], [1.923, 9.616, -3.4], [1.923, 1.923, -3.4], [1.923, 5.77, -3.4], [5.77, 11.539, -2.04], [5.77, 3.846, -2.04], [5.77, 7.693, -2.04], [1.923, 11.539, -2.04], [1.923, 3.846, -2.04], [1.923, 7.693, -2.04], [0.0, 7.693, -0.68], [0.0, 0.0, -0.68], [0.0, 3.846, -0.68], [3.846, 7.693, -0.68], [3.846, 0.0, -0.68], [3.846, 3.846, -0.68], [0.0, 9.616, 0.68], [0.0, 1.923, 0.68], [0.0, 5.77, 0.68], [3.846, 9.616, 0.68], [3.846, 1.923, 0.68], [3.846, 5.77, 0.68], [1.923, 5.77, 2.04], [1.923, 9.616, 2.04], [1.923, 1.923, 2.04], [5.77, 5.77, 2.04], [5.77, 9.616, 2.04], [5.77, 1.923, 2.04], [1.923, 7.693, 3.4], [1.923, 11.539, 3.4], [1.923, 3.846, 3.4], [5.77, 7.693, 3.4], [5.77, 11.539, 3.4], [5.77, 3.846, 3.4], [3.846, 3.846, 4.76], [3.846, 7.693, 4.76], [3.846, 0.0, 4.76], [0.0, 3.846, 4.76], [0.0, 7.693, 4.76], [0.0, 0.0, 4.76], [3.802, 5.779, 6.128], [3.805, 9.609, 6.133], [3.813, 1.918, 6.118], [7.719, 5.784, 6.132], [7.722, 9.604, 6.134], [7.743, 1.922, 6.104], [5.79, 1.914, 7.365], [5.755, 5.806, 7.411], [5.761, 9.585, 7.418], [1.922, 1.918, 7.566], [1.915, 5.79, 7.586], [1.915, 9.597, 7.592], [5.779, 3.845, 8.658], [5.8, 11.534, 8.688], [5.735, 7.695, 8.811], [1.918, 3.85, 8.951], [1.922, 11.531, 8.97], [1.891, 7.693, 9.044], [3.974, 3.84, 10.137], [3.984, 0.02, 10.149], [7.569, 3.868, 10.168], [7.587, 11.505, 10.229], [7.545, 7.675, 10.311], [3.91, 7.699, 10.342], [4.524, 1.936, 11.408], [6.945, 1.936, 11.34], [4.567, 5.701, 11.454], [4.553, 9.699, 11.475], [6.997, 5.711, 11.545], [6.98, 9.617, 11.583], [3.48, 1.992, 13.671], [3.536, 10.652, 13.725], [3.473, 4.867, 13.697], [0.468, 10.616, 13.637], [0.433, 5.06, 13.689], [0.159, 2.032, 13.772], [7.476, 7.874, 14.187], [5.732, 0.525, 14.9], [5.71, 3.528, 14.855], [5.165, 6.348, 15.366], [5.244, 9.219, 15.408], [2.014, 9.201, 15.694], [2.047, 6.35, 15.776], [1.807, 3.474, 15.831], [1.81, 0.593, 15.778], [7.246, 10.713, 17.185], [7.252, 5.043, 17.028], [7.093, 2.116, 17.138], [7.338, 7.881, 17.089], [3.888, 10.76, 17.475], [3.888, 4.895, 17.656], [4.012, 2.054, 17.088], [3.87, 7.812, 17.67], [1.61, 9.343, 18.727], [1.524, 3.569, 18.686], [1.63, 0.726, 18.626], [1.469, 6.443, 18.837], [5.89, 9.315, 19.33], [5.847, 3.592, 19.444], [5.749, 0.641, 19.323], [6.07, 6.479, 19.361], [3.43, 10.732, 20.775], [3.453, 4.996, 20.656], [3.523, 2.104, 20.455], [3.479, 7.862, 20.61], [0.229, 10.715, 20.877], [0.146, 5.022, 21.1], [0.229, 2.081, 20.788], [0.23, 7.893, 21.47]]}}, {"contact_face": "(110)", "contact_strains_percent": [-0.5, -3.5], "area_angstrom2": 118.4, "formula": "Ag66Sb23Si128", "electron_barrier_eV": 0.7, "hole_barrier_eV": 0.41, "interface_energy_J_per_m2": 0.79, "k_mesh": [4, 2, 1], "largest_force_eV_per_angstrom": 0.054, "relaxation_settled": true, "thickest_mixed_layer_angstrom": 0.0, "contact_atoms": 89, "contact_atoms_over_3.6_angstrom_from_the_semiconductors": 66, "structure_from_the_learned_potential": {"lattice_angstrom": [[7.693, 0.0, 0.0], [0.0, 15.386, 0.0], [0.156, 4.411, 37.45]], "species": ["Ag", "Ag", "Ag", "Ag", "Ag", "Ag", "Ag", "Ag", "Ag", "Ag", "Ag", "Ag", "Ag", "Sb", "Sb", "Sb", "Sb", "Sb", "Ag", "Ag", "Ag", "Ag", "Ag", "Si", "Si", "Si", "Si", "Si", "Si", "Si", "Si", "Si", "Si", "Si", "Si", "Si", "Si", "Si", "Si", "Si", "Si", "Si", "Si", "Si", "Si", "Si", "Si", "Si", "Si", "Si", "Si", "Si", "Si", "Si", "Si", "Si", "Si", "Si", "Si", "Si", "Si", "Si", "Si", "Si", "Si", "Si", "Si", "Si", "Si", "Si", "Si", "Si", "Si", "Si", "Si", "Si", "Si", "Si", "Si", "Si", "Si", "Si", "Si", "Si", "Si", "Si", "Si", "Si", "Si", "Si", "Si", "Si", "Si", "Si", "Si", "Si", "Si", "Si", "Si", "Si", "Si", "Si", "Si", "Si", "Si", "Si", "Si", "Si", "Si", "Si", "Si", "Si", "Si", "Si", "Si", "Si", "Si", "Si", "Si", "Si", "Si", "Si", "Si", "Si", "Si", "Si", "Si", "Si", "Si", "Si", "Si", "Si", "Si", "Si", "Si", "Si", "Si", "Si", "Si", "Si", "Si", "Si", "Si", "Si", "Si", "Si", "Si", "Si", "Si", "Si", "Si", "Ag", "Ag", "Ag", "Ag", "Ag", "Ag", "Sb", "Sb", "Sb", "Sb", "Sb", "Sb", "Ag", "Ag", "Ag", "Ag", "Ag", "Ag", "Ag", "Ag", "Ag", "Ag", "Ag", "Ag", "Ag", "Ag", "Ag", "Ag", "Ag", "Ag", "Sb", "Sb", "Sb", "Sb", "Sb", "Sb", "Ag", "Ag", "Ag", "Ag", "Ag", "Ag", "Ag", "Ag", "Ag", "Ag", "Ag", "Ag", "Ag", "Ag", "Ag", "Ag", "Ag", "Ag", "Sb", "Sb", "Sb", "Sb", "Sb", "Sb", "Ag", "Ag", "Ag", "Ag", "Ag", "Ag"], "cartesian_positions_angstrom": [[2.847, 11.101, -14.93], [2.83, 0.978, -14.913], [6.7, 14.603, -14.844], [2.853, 5.942, -14.718], [6.627, 9.41, -14.714], [6.661, 4.274, -14.466], [5.526, 1.75, -13.766], [5.537, 12.097, -13.841], [1.902, 13.834, -13.853], [1.675, 3.462, -13.728], [1.745, 8.503, -13.771], [5.533, 6.733, -13.66], [4.302, 4.114, -12.609], [0.398, 11.287, -12.767], [0.36, 5.932, -12.548], [4.281, 9.172, -12.52], [0.246, 1.358, -12.439], [4.351, 14.307, -12.345], [3.109, 11.753, -12.269], [3.131, 1.454, -12.214], [7.25, 14.011, -12.155], [3.125, 6.653, -11.993], [7.144, 8.608, -11.994], [3.862, 5.084, -10.154], [3.849, 2.652, -10.163], [0.017, 5.009, -10.121], [7.69, 2.586, -10.115], [3.852, 10.336, -10.1], [3.854, 12.851, -10.05], [7.682, 10.319, -10.096], [7.668, 12.753, -10.05], [5.776, 5.661, -8.913], [5.748, 2.039, -8.899], [1.934, 5.643, -8.881], [1.934, 2.058, -8.87], [1.921, 9.722, -8.889], [1.904, 13.374, -8.849], [5.764, 9.738, -8.845], [5.772, 13.352, -8.793], [5.773, 7.68, -7.629], [1.925, 7.685, -7.632], [1.919, 0.024, -7.611], [5.76, 0.027, -7.603], [5.786, 3.854, -7.404], [1.931, 3.852, -7.367], [1.942, 11.537, -7.386], [5.772, 11.532, -7.336], [3.844, 11.537, -6.046], [3.839, 0.002, -6.188], [3.864, 3.848, -6.071], [3.847, 7.691, -6.202], [0.019, 11.536, -6.059], [-0.002, 0.007, -6.191], [0.003, 3.847, -6.063], [0.003, 7.693, -6.202], [3.846, 13.462, -4.76], [3.846, 1.923, -4.76], [3.846, 5.77, -4.76], [3.846, 9.616, -4.76], [0.0, 13.462, -4.76], [0.0, 1.923, -4.76], [0.0, 5.77, -4.76], [0.0, 9.616, -4.76], [5.77, 9.616, -3.4], [5.77, 13.462, -3.4], [5.77, 1.923, -3.4], [5.77, 5.77, -3.4], [1.923, 9.616, -3.4], [1.923, 13.462, -3.4], [1.923, 1.923, -3.4], [1.923, 5.77, -3.4], [5.77, 11.539, -2.04], [5.77, 15.386, -2.04], [5.77, 3.846, -2.04], [5.77, 7.693, -2.04], [1.923, 11.539, -2.04], [1.923, 15.386, -2.04], [1.923, 3.846, -2.04], [1.923, 7.693, -2.04], [0.0, 7.693, -0.68], [0.0, 11.539, -0.68], [0.0, 0.0, -0.68], [0.0, 3.846, -0.68], [3.846, 7.693, -0.68], [3.846, 11.539, -0.68], [3.846, 0.0, -0.68], [3.846, 3.846, -0.68], [0.0, 9.616, 0.68], [0.0, 13.462, 0.68], [0.0, 1.923, 0.68], [0.0, 5.77, 0.68], [3.846, 9.616, 0.68], [3.846, 13.462, 0.68], [3.846, 1.923, 0.68], [3.846, 5.77, 0.68], [1.923, 5.77, 2.04], [1.923, 9.616, 2.04], [1.923, 13.462, 2.04], [1.923, 1.923, 2.04], [5.77, 5.77, 2.04], [5.77, 9.616, 2.04], [5.77, 13.462, 2.04], [5.77, 1.923, 2.04], [1.923, 7.693, 3.4], [1.923, 11.539, 3.4], [1.923, 15.386, 3.4], [1.923, 3.846, 3.4], [5.77, 7.693, 3.4], [5.77, 11.539, 3.4], [5.77, 15.386, 3.4], [5.77, 3.846, 3.4], [3.846, 3.846, 4.76], [3.846, 7.693, 4.76], [3.846, 11.539, 4.76], [3.846, 0.0, 4.76], [0.0, 3.846, 4.76], [0.0, 7.693, 4.76], [0.0, 11.539, 4.76], [0.0, 0.0, 4.76], [3.849, 5.768, 6.054], [3.853, 9.613, 6.186], [3.824, 13.464, 6.064], [3.85, 1.921, 6.208], [7.67, 5.768, 6.065], [7.699, 9.617, 6.186], [7.695, 13.464, 6.053], [0.001, 1.924, 6.208], [5.764, 13.466, 7.346], [1.918, 5.759, 7.346], [5.749, 5.768, 7.405], [1.903, 13.461, 7.403], [5.779, 9.608, 7.602], [1.932, 9.617, 7.601], [1.926, 1.915, 7.638], [5.773, 1.926, 7.641], [5.753, 11.653, 8.815], [1.906, 7.571, 8.818], [1.918, 3.972, 8.86], [5.763, 15.252, 8.861], [1.942, 11.63, 8.88], [5.786, 7.597, 8.886], [5.774, 3.957, 8.911], [1.925, 15.27, 8.912], [0.02, 6.977, 10.098], [3.867, 12.244, 10.098], [3.852, 14.674, 10.128], [0.007, 4.549, 10.128], [7.673, 12.132, 10.082], [3.824, 7.088, 10.087], [3.83, 4.556, 10.124], [7.676, 14.662, 10.123], [4.326, 0.828, 12.116], [0.475, 2.996, 12.109], [4.253, 11.108, 12.278], [0.404, 8.102, 12.284], [0.559, 13.263, 12.333], [4.401, 5.948, 12.333], [7.085, 10.698, 12.397], [3.239, 8.513, 12.409], [3.274, 3.38, 12.518], [7.125, 0.443, 12.521], [3.257, 13.704, 12.907], [7.1, 5.502, 12.912], [5.691, 2.75, 13.924], [1.973, 6.296, 13.963], [1.85, 1.07, 13.925], [5.826, 12.912, 13.962], [1.752, 11.248, 14.017], [5.599, 7.952, 14.026], [4.592, 0.17, 14.918], [0.755, 3.639, 14.912], [4.522, 10.452, 14.989], [0.665, 8.748, 15.0], [4.57, 5.278, 15.022], [0.734, 13.914, 15.029], [7.236, 1.102, 15.83], [7.248, 6.22, 15.871], [7.218, 11.322, 15.924], [3.394, 2.694, 15.844], [3.368, 7.875, 15.933], [3.406, 12.974, 15.872], [2.236, 0.236, 16.851], [2.249, 5.354, 16.841], [2.219, 10.471, 16.839], [6.094, 3.56, 16.822], [6.056, 8.726, 16.856], [6.098, 13.832, 16.833], [4.924, 1.074, 17.837], [4.93, 6.236, 17.877], [4.899, 11.346, 17.892], [1.082, 2.732, 17.832], [1.049, 7.855, 17.894], [1.075, 12.96, 17.9], [7.634, 0.204, 18.796], [7.616, 5.338, 18.805], [7.614, 10.449, 18.845], [3.787, 3.608, 18.79], [3.766, 8.745, 18.886], [3.746, 13.846, 18.821], [2.626, 1.094, 19.736], [2.632, 6.244, 19.752], [2.633, 11.321, 19.812], [6.483, 2.713, 19.728], [6.467, 7.856, 19.844], [6.446, 12.965, 19.777], [5.333, 0.186, 20.745], [5.319, 5.341, 20.762], [5.332, 10.437, 20.83], [1.479, 3.612, 20.8], [1.468, 8.694, 20.824], [1.435, 13.793, 20.816], [0.32, 1.09, 21.723], [0.269, 6.249, 21.77], [0.277, 11.316, 21.754], [4.202, 2.717, 21.682], [4.211, 7.882, 21.93], [4.165, 12.898, 21.777]]}, "structure_relaxed_in_r2scan": {"lattice_angstrom": [[7.693, 0.0, 0.0], [0.0, 15.386, 0.0], [0.085, 4.374, 37.458]], "species": ["Ag", "Ag", "Ag", "Ag", "Ag", "Ag", "Ag", "Ag", "Ag", "Ag", "Ag", "Ag", "Ag", "Sb", "Sb", "Sb", "Sb", "Sb", "Ag", "Ag", "Ag", "Ag", "Ag", "Si", "Si", "Si", "Si", "Si", "Si", "Si", "Si", "Si", "Si", "Si", "Si", "Si", "Si", "Si", "Si", "Si", "Si", "Si", "Si", "Si", "Si", "Si", "Si", "Si", "Si", "Si", "Si", "Si", "Si", "Si", "Si", "Si", "Si", "Si", "Si", "Si", "Si", "Si", "Si", "Si", "Si", "Si", "Si", "Si", "Si", "Si", "Si", "Si", "Si", "Si", "Si", "Si", "Si", "Si", "Si", "Si", "Si", "Si", "Si", "Si", "Si", "Si", "Si", "Si", "Si", "Si", "Si", "Si", "Si", "Si", "Si", "Si", "Si", "Si", "Si", "Si", "Si", "Si", "Si", "Si", "Si", "Si", "Si", "Si", "Si", "Si", "Si", "Si", "Si", "Si", "Si", "Si", "Si", "Si", "Si", "Si", "Si", "Si", "Si", "Si", "Si", "Si", "Si", "Si", "Si", "Si", "Si", "Si", "Si", "Si", "Si", "Si", "Si", "Si", "Si", "Si", "Si", "Si", "Si", "Si", "Si", "Si", "Si", "Si", "Si", "Si", "Si", "Ag", "Ag", "Ag", "Ag", "Ag", "Ag", "Sb", "Sb", "Sb", "Sb", "Sb", "Sb", "Ag", "Ag", "Ag", "Ag", "Ag", "Ag", "Ag", "Ag", "Ag", "Ag", "Ag", "Ag", "Ag", "Ag", "Ag", "Ag", "Ag", "Ag", "Sb", "Sb", "Sb", "Sb", "Sb", "Sb", "Ag", "Ag", "Ag", "Ag", "Ag", "Ag", "Ag", "Ag", "Ag", "Ag", "Ag", "Ag", "Ag", "Ag", "Ag", "Ag", "Ag", "Ag", "Sb", "Sb", "Sb", "Sb", "Sb", "Sb", "Ag", "Ag", "Ag", "Ag", "Ag", "Ag"], "cartesian_positions_angstrom": [[2.887, 11.131, -14.919], [2.838, 0.987, -14.902], [6.712, 14.633, -14.837], [2.846, 5.944, -14.714], [6.632, 9.426, -14.687], [6.652, 4.286, -14.398], [5.552, 1.775, -13.732], [5.54, 12.123, -13.904], [1.927, 13.816, -13.895], [1.663, 3.458, -13.742], [1.751, 8.5, -13.765], [5.517, 6.743, -13.662], [4.26, 4.128, -12.63], [0.395, 11.28, -12.778], [0.35, 5.95, -12.529], [4.282, 9.184, -12.552], [0.268, 1.34, -12.424], [4.343, 14.277, -12.365], [3.113, 11.748, -12.255], [3.153, 1.464, -12.219], [7.254, 13.972, -12.19], [3.132, 6.661, -11.992], [7.136, 8.616, -11.979], [3.856, 5.084, -10.162], [3.841, 2.645, -10.166], [0.023, 5.009, -10.103], [7.694, 2.58, -10.105], [3.848, 10.308, -10.093], [3.844, 12.866, -10.052], [7.681, 10.298, -10.075], [7.667, 12.743, -10.07], [5.77, 5.663, -8.912], [5.742, 2.029, -8.901], [1.941, 5.641, -8.867], [1.94, 2.051, -8.86], [1.92, 9.699, -8.872], [1.894, 13.38, -8.848], [5.76, 9.73, -8.827], [5.773, 13.35, -8.799], [5.768, 7.674, -7.619], [1.924, 7.672, -7.614], [1.915, 0.025, -7.602], [5.758, 0.024, -7.603], [5.786, 3.847, -7.41], [1.918, 3.847, -7.362], [1.938, 11.534, -7.395], [5.764, 11.533, -7.339], [3.836, 11.537, -6.05], [3.838, -0.002, -6.186], [3.861, 3.848, -6.075], [3.847, 7.689, -6.194], [0.016, 11.536, -6.063], [-0.007, 0.008, -6.188], [-0.005, 3.848, -6.06], [-0.001, 7.692, -6.196], [3.846, 13.462, -4.76], [3.846, 1.923, -4.76], [3.846, 5.77, -4.76], [3.846, 9.616, -4.76], [0.0, 13.462, -4.76], [0.0, 1.923, -4.76], [0.0, 5.77, -4.76], [0.0, 9.616, -4.76], [5.77, 9.616, -3.4], [5.77, 13.462, -3.4], [5.77, 1.923, -3.4], [5.77, 5.77, -3.4], [1.923, 9.616, -3.4], [1.923, 13.462, -3.4], [1.923, 1.923, -3.4], [1.923, 5.77, -3.4], [5.77, 11.539, -2.04], [5.77, 15.386, -2.04], [5.77, 3.846, -2.04], [5.77, 7.693, -2.04], [1.923, 11.539, -2.04], [1.923, 15.386, -2.04], [1.923, 3.846, -2.04], [1.923, 7.693, -2.04], [0.0, 7.693, -0.68], [0.0, 11.539, -0.68], [0.0, 0.0, -0.68], [0.0, 3.846, -0.68], [3.846, 7.693, -0.68], [3.846, 11.539, -0.68], [3.846, 0.0, -0.68], [3.846, 3.846, -0.68], [0.0, 9.616, 0.68], [0.0, 13.462, 0.68], [0.0, 1.923, 0.68], [0.0, 5.77, 0.68], [3.846, 9.616, 0.68], [3.846, 13.462, 0.68], [3.846, 1.923, 0.68], [3.846, 5.77, 0.68], [1.923, 5.77, 2.04], [1.923, 9.616, 2.04], [1.923, 13.462, 2.04], [1.923, 1.923, 2.04], [5.77, 5.77, 2.04], [5.77, 9.616, 2.04], [5.77, 13.462, 2.04], [5.77, 1.923, 2.04], [1.923, 7.693, 3.4], [1.923, 11.539, 3.4], [1.923, 15.386, 3.4], [1.923, 3.846, 3.4], [5.77, 7.693, 3.4], [5.77, 11.539, 3.4], [5.77, 15.386, 3.4], [5.77, 3.846, 3.4], [3.846, 3.846, 4.76], [3.846, 7.693, 4.76], [3.846, 11.539, 4.76], [3.846, 0.0, 4.76], [0.0, 3.846, 4.76], [0.0, 7.693, 4.76], [0.0, 11.539, 4.76], [0.0, 0.0, 4.76], [3.857, 5.769, 6.059], [3.856, 9.613, 6.182], [3.827, 13.464, 6.064], [3.851, 1.92, 6.192], [7.674, 5.768, 6.064], [7.702, 9.62, 6.182], [7.705, 13.462, 6.058], [0.006, 1.928, 6.192], [5.769, 13.463, 7.342], [1.922, 5.768, 7.345], [5.759, 5.769, 7.408], [1.912, 13.461, 7.408], [5.782, 9.614, 7.593], [1.936, 9.621, 7.593], [1.931, 1.922, 7.612], [5.778, 1.924, 7.609], [5.744, 11.654, 8.814], [1.9, 7.581, 8.813], [1.916, 3.97, 8.834], [5.764, 15.262, 8.825], [1.958, 11.626, 8.88], [5.804, 7.607, 8.877], [5.786, 3.94, 8.89], [1.941, 15.291, 8.89], [0.024, 6.972, 10.114], [3.871, 12.264, 10.12], [3.868, 14.714, 10.114], [0.015, 4.525, 10.117], [7.678, 12.132, 10.064], [3.834, 7.1, 10.059], [3.84, 4.547, 10.086], [7.685, 14.687, 10.086], [4.347, 0.769, 12.138], [0.521, 3.039, 12.117], [4.275, 11.136, 12.293], [0.426, 8.091, 12.292], [0.54, 13.297, 12.324], [4.388, 5.927, 12.303], [7.128, 10.719, 12.371], [3.274, 8.511, 12.379], [3.332, 3.337, 12.478], [7.163, 0.488, 12.467], [3.253, 13.691, 13.01], [7.103, 5.515, 12.973], [5.697, 2.718, 13.948], [1.998, 6.33, 14.0], [1.847, 1.094, 13.936], [5.85, 12.881, 14.022], [1.732, 11.28, 14.05], [5.585, 7.91, 14.048], [4.597, 0.157, 14.918], [0.754, 3.663, 14.898], [4.536, 10.427, 14.971], [0.672, 8.762, 14.984], [4.562, 5.269, 14.99], [0.726, 13.923, 15.018], [7.237, 1.122, 15.842], [7.236, 6.274, 15.882], [7.22, 11.339, 15.98], [3.382, 2.675, 15.853], [3.369, 7.858, 15.962], [3.411, 12.917, 15.893], [2.218, 0.223, 16.86], [2.239, 5.356, 16.852], [2.196, 10.449, 16.858], [6.074, 3.57, 16.827], [6.035, 8.744, 16.896], [6.098, 13.838, 16.877], [4.917, 1.085, 17.828], [4.915, 6.236, 17.881], [4.888, 11.349, 17.91], [1.074, 2.724, 17.816], [1.036, 7.847, 17.897], [1.08, 12.954, 17.921], [7.638, 0.214, 18.814], [7.594, 5.358, 18.804], [7.606, 10.455, 18.88], [3.776, 3.598, 18.792], [3.761, 8.725, 18.918], [3.722, 13.828, 18.826], [2.614, 1.089, 19.738], [2.621, 6.246, 19.773], [2.607, 11.316, 19.829], [6.47, 2.712, 19.735], [6.423, 7.837, 19.881], [6.432, 12.956, 19.806], [5.332, 0.187, 20.716], [5.304, 5.328, 20.772], [5.31, 10.454, 20.812], [1.464, 3.614, 20.759], [1.411, 8.668, 20.792], [1.422, 13.78, 20.86], [0.297, 1.132, 21.734], [0.222, 6.256, 21.824], [0.246, 11.318, 21.773], [4.165, 2.686, 21.652], [4.162, 7.854, 21.974], [4.121, 12.864, 21.786]]}}], "run_times": ["structure search with the learned potential PET-MAD, 6 runs (167 to 237 atoms): 874 to 1,111 s each on 16 vCPUs (AMD EPYC).", "r²SCAN relaxation in our DFT code (237 atoms): 189 s on 60 vCPUs (AMD EPYC).", "r²SCAN single point in our DFT code (237 atoms): 383 s on 60 vCPUs (AMD EPYC).", "r²SCAN relaxation in our DFT code, 3 runs (167 to 217 atoms): 138 to 329 s each on 16 vCPUs (AMD EPYC).", "r²SCAN single point in our DFT code, 2 runs (167 to 175 atoms): 187 to 865 s each on 16 vCPUs (AMD EPYC, Intel Xeon).", "r²SCAN single point in our DFT code (217 atoms): 142 s on 60 vCPUs (AMD EPYC)."]}